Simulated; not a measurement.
{"material": "amorphous Sc₂Si₂O₇ on monolayer MoS₂", "family": "amorphous insulators on monolayer channels", "design": {"channel": "MoS2", "host": "Si", "guest": "Sc", "share": 0.5, "nitrogen": 0}, "what": "one periodic stack of amorphous Sc₂Si₂O₇ and monolayer MoS₂, with two interfaces", "formula": "Mo12Sc22H8O81S24Si22", "method": "A stack is periodic, with one perfect trigonal prismatic sheet of 12 formula units between the two faces of a film of the insulator. The film was melted and quenched alone by the learned potential PET-MAD, with every mass set to 25 u, and four hydrogens on each face, which extra anions balance (two H₂O in an oxide). Restraints kept it within 21 Å, the anions apart, and each hydrogen on an anion near its face. That potential, with D3's dispersion, laid the sheet on the film and set the stack's height. Then r²SCAN+rVV10 relaxed its atoms for up to about eight steps at Γ, and r²SCAN at one other k-point lined up the sheet and the film's middle by the potentials at their atoms. The insulator's edges are medians over 6 cells of the glass alone, which PET-MAD quenched and r²SCAN relaxed. They are from PBE0 with 1/ε∞ of exact exchange, in one snapshot of PET-MAD's zero-point and 300 K vibrations. The sheet is cut from the 2H crystal, as r²SCAN+rVV10 relaxes that. Its edges are the free sheet's in HSE06, each moved as spin–orbit coupling moves r²SCAN's. The code is our DFT code, but for the crystal, the spin–orbit shifts and the glass's ε∞, which are VASP's.", "check_against_measurements": {"summary": "This method failed its check, against 20 barriers for holes by photoemission on MoS₂ and WS₂ of one or more layers. A change of insulator was 1.31 eV off (root mean square), where 0.5 was allowed and predicting no change gives 1.28. The values were 1.0 eV off, and the worst, one each of TiO₂ and ZnO, 2.5 eV. Three changes of channel on silica were 0.95 eV off, against 0.57. Six conduction edges by internal photoemission were from 0.4 eV too low to 1.4 eV too high. These figures are from before hydrogen was tethered to the anions in the melt. The channel's gap, which the barrier for electrons subtracts, is unchecked, as are the density, the permittivity and the bonds.", "properties": {}}, "caveats": ["The barriers rest on the dipoles of the film's faces, which the potential and the assumed amount of hydrogen set, and the standard errors leave that out. The potential feels no long-range field, and nothing keeps a film unpolarised. So a stack's barriers are for the film's middle, between faces whose own can differ by 2 eV. An insulator that is grown on a sheet may meet it quite differently, and its screening of the sheet's gap isn't included.", "A stack has a gap if r²SCAN gives it over 0.3 eV at its one k-point. The others are averaged in, and the mean is unsound if they are the majority.", "By our own rule, a cell is partly crystallised if its cations' strongest Bragg peak is over half a perfect crystal's. Glassy ones have 0.15 to 0.4 of it, and some lie between.", "The hybrid's gaps of these glasses can miss those of real films by about 2 eV either way. Silica's is 9.9 eV against a measured 8.9 (Afanas'ev and Stesmans, 2000).", "The quick quench leaves defects in some films, such as molecules of water, or silicon with under four anions."], "against_photoemission": "This very pair wasn't compared. In the check's SiO₂ on monolayer MoS₂, the insulator's conduction edge over the channel's valence edge is 1.41 eV above one group's measured value. In the check's SiO₂ on multilayer MoS₂, the insulator's conduction edge over the channel's valence edge is 0.97 eV above one group's measured value. This design may miss by another amount.", "this_stack": {"electron_barrier_ev": 2.09, "hole_barrier_ev": 3.285, "r2scan_gap_at_one_k_point_ev": 2.104}, "mean_of_all_stacks": {"electron_barrier_ev": 2.617, "hole_barrier_ev": 2.756, "percent_with_a_gap": 100.0}, "partly_crystallised": false, "strongest_bragg_peak_of_the_cations": 0.312, "closest_pair_across_without_hydrogen": {"atoms": "S–O", "angstrom": 2.93}, "hydrogens_on_no_anion": 0, "quench_ps": 13.8, "structure_from_learned_potential": {"lattice_angstrom": [[11.0, 0.0, 0.0], [-5.5, 9.526, 0.0], [0.0, 0.0, 25.301]], "sites_fractional": [["Mo", 0.1544, 0.6661, 0.0607], ["S", 0.8209, 0.3331, 0.9983], ["S", 0.8201, 0.332, 0.1202], ["Mo", 0.3209, 0.9989, 0.0602], ["S", 0.9883, 0.6661, 0.9993], ["S", 0.9875, 0.6655, 0.1222], ["Mo", 0.1542, 0.1651, 0.0598], ["S", 0.8206, 0.8328, 0.9999], ["S", 0.8207, 0.8335, 0.122], ["Mo", 0.321, 0.4988, 0.0601], ["S", 0.9876, 0.1653, 0.9985], ["S", 0.9882, 0.1664, 0.1215], ["Mo", 0.4872, 0.8335, 0.0599], ["S", 0.1546, 0.5001, 0.9987], ["S", 0.1537, 0.4979, 0.1217], ["Mo", 0.4875, 0.332, 0.0599], ["S", 0.1543, 0.9985, 0.9988], ["S", 0.1552, 0.0003, 0.1217], ["Mo", 0.6536, 0.6659, 0.0605], ["S", 0.3208, 0.3322, 0.9984], ["S", 0.3202, 0.3311, 0.1209], ["Mo", 0.8206, 0.0002, 0.0602], ["S", 0.4879, 0.6664, 0.9988], ["S", 0.4871, 0.6675, 0.1211], ["Mo", 0.6535, 0.1655, 0.0596], ["S", 0.32, 0.8323, 0.9988], ["S", 0.3213, 0.8333, 0.1218], ["Mo", 0.8212, 0.4997, 0.06], ["S", 0.487, 0.1651, 0.9984], ["S", 0.4877, 0.1659, 0.1214], ["Mo", 0.9883, 0.8325, 0.0607], ["S", 0.6549, 0.5003, 0.9988], ["S", 0.6538, 0.4991, 0.1216], ["Mo", 0.9875, 0.332, 0.0596], ["S", 0.6542, 0.9998, 0.9986], ["S", 0.6536, 0.0001, 0.1214], ["O", 0.1756, 0.4755, 0.3383], ["O", 0.9285, 0.2769, 0.5232], ["O", 0.1968, 0.2533, 0.3488], ["O", 0.0408, 0.4144, 0.6695], ["O", 0.2869, 0.0094, 0.3621], ["O", 0.094, 0.6874, 0.7132], ["O", 0.2793, 0.8783, 0.2706], ["O", 0.2947, 0.0847, 0.6357], ["O", 0.3116, 0.7119, 0.7545], ["O", 0.4462, 0.5247, 0.3297], ["O", 0.7361, 0.6473, 0.6966], ["O", 0.1605, 0.9738, 0.4716], ["Si", 0.5162, 0.0557, 0.7494], ["Si", 0.4456, 0.924, 0.5041], ["O", 0.7804, 0.9651, 0.3744], ["O", 0.1293, 0.2094, 0.6004], ["O", 0.0438, 0.6015, 0.3015], ["O", 0.3325, 0.3359, 0.6668], ["O", 0.4013, 0.8291, 0.6441], ["O", 0.7342, 0.7473, 0.3168], ["Si", 0.2076, 0.7101, 0.2842], ["Sc", 0.4438, 0.0339, 0.6354], ["Si", 0.9332, 0.7948, 0.5698], ["Si", 0.3742, 0.6781, 0.6219], ["O", 0.3563, 0.9577, 0.7237], ["Si", 0.658, 0.3792, 0.6459], ["Si", 0.991, 0.0683, 0.7433], ["Sc", 0.06, 0.3583, 0.5952], ["Sc", 0.1352, 0.5128, 0.7386], ["O", 0.5214, 0.0042, 0.3319], ["Sc", 0.0325, 0.5991, 0.6332], ["O", 0.0044, 0.964, 0.5643], ["O", 0.9297, 0.419, 0.7618], ["Sc", 0.0294, 0.8748, 0.8283], ["O", 0.4222, 0.4995, 0.2172], ["Si", 0.0583, 0.186, 0.3039], ["O", 0.9911, 0.0149, 0.3092], ["Sc", 0.1691, 0.0613, 0.3977], ["O", 0.8941, 0.1397, 0.7383], ["O", 0.9755, 0.8095, 0.8978], ["Sc", 0.5731, 0.3831, 0.5349], ["Sc", 0.7286, 0.1637, 0.5619], ["O", 0.4821, 0.6785, 0.5775], ["Si", 0.5478, 0.3295, 0.7614], ["O", 0.6206, 0.4753, 0.6079], ["O", 0.0038, 0.1443, 0.4567], ["O", 0.5249, 0.1804, 0.7848], ["O", 0.4769, 0.4909, 0.5], ["Si", 0.2829, 0.3137, 0.7292], ["O", 0.1294, 0.2782, 0.2518], ["O", 0.7669, 0.7529, 0.5761], ["Sc", 0.1562, 0.1297, 0.5207], ["O", 0.8028, 0.2107, 0.8303], ["O", 0.1886, 0.3621, 0.5058], ["O", 0.9492, 0.4778, 0.5706], ["O", 0.72, 0.9182, 0.881], ["O", 0.5956, 0.2889, 0.4055], ["O", 0.3168, 0.4713, 0.4184], ["Sc", 0.5933, 0.7137, 0.5111], ["O", 0.5637, 0.9582, 0.7797], ["Sc", 0.8913, 0.4668, 0.4973], ["O", 0.4312, 0.6252, 0.6732], ["Sc", 0.7833, 0.9922, 0.4587], ["Sc", 0.7542, 0.9947, 0.8124], ["Si", 0.8593, 0.8906, 0.346], ["Si", 0.2325, 0.8035, 0.749], ["O", 0.8882, 0.7415, 0.7767], ["O", 0.7237, 0.1385, 0.4256], ["O", 0.6775, 0.8592, 0.656], ["Si", 0.0333, 0.3002, 0.4744], ["O", 0.7573, 0.0028, 0.5414], ["Si", 0.3314, 0.3936, 0.4695], ["O", 0.1783, 0.8426, 0.8012], ["O", 0.8504, 0.5126, 0.3965], ["Sc", 0.0738, 0.4269, 0.2646], ["O", 0.7517, 0.3024, 0.3259], ["O", 0.6444, 0.6121, 0.4053], ["O", 0.0228, 0.4173, 0.4399], ["Si", 0.8024, 0.7838, 0.7342], ["Sc", 0.6178, 0.6559, 0.6358], ["O", 0.7754, 0.8158, 0.4734], ["Sc", 0.0711, 0.5727, 0.3799], ["O", 0.9883, 0.7424, 0.5179], ["O", 0.2129, 0.5818, 0.604], ["Sc", 0.8393, 0.9811, 0.6087], ["O", 0.2744, 0.8271, 0.5115], ["Si", 0.6124, 0.1844, 0.4459], ["O", 0.8665, 0.3607, 0.2379], ["O", 0.5094, 0.0071, 0.5597], ["O", 0.9234, 0.9296, 0.704], ["Sc", 0.7277, 0.1119, 0.3447], ["O", 0.6191, 0.2471, 0.6064], ["O", 0.2242, 0.4074, 0.7522], ["Si", 0.2903, 0.4338, 0.356], ["Sc", 0.8295, 0.6815, 0.4387], ["O", 0.6878, 0.4516, 0.7859], ["O", 0.7474, 0.5287, 0.4985], ["O", 0.4662, 0.0454, 0.4609], ["Sc", 0.5252, 0.8106, 0.7153], ["O", 0.4055, 0.3333, 0.7695], ["O", 0.5582, 0.3215, 0.697], ["O", 0.2761, 0.7553, 0.3475], ["O", 0.1549, 0.1509, 0.73], ["O", 0.2935, 0.2356, 0.4542], ["O", 0.8177, 0.4496, 0.6695], ["O", 0.2359, 0.6165, 0.2428], ["O", 0.3543, 0.254, 0.56], ["O", 0.9635, 0.0135, 0.8044], ["O", 0.6523, 0.4729, 0.324], ["O", 0.9858, 0.7438, 0.619], ["O", 0.9349, 0.2202, 0.3171], ["Sc", 0.8479, 0.265, 0.6965], ["O", 0.8567, 0.1802, 0.6236], ["Si", 0.1371, 0.8185, 0.4836], ["O", 0.6871, 0.8146, 0.7619], ["Si", 0.6158, 0.593, 0.3431], ["O", 0.5263, 0.8441, 0.4817], ["Si", 0.3544, 0.9293, 0.3307], ["Sc", 0.8586, 0.5558, 0.7446], ["O", 0.9549, 0.8634, 0.3884], ["O", 0.0798, 0.7038, 0.4373], ["O", 0.6796, 0.272, 0.5014], ["O", 0.6106, 0.1058, 0.6952], ["Si", 0.7139, 0.3978, 0.3622], ["Si", 0.2791, 0.2185, 0.6196], ["H", 0.8419, 0.4175, 0.2165], ["H", 0.8115, 0.341, 0.2733], ["H", 0.3906, 0.5641, 0.2271], ["H", 0.3464, 0.4099, 0.2291], ["H", 0.8562, 0.2957, 0.8069], ["H", 0.8947, 0.8061, 0.9141], ["H", 0.737, 0.2265, 0.85], ["H", 0.6413, 0.8517, 0.9013]]}, "structure_after_r2scan": {"lattice_angstrom": [[11.0, 0.0, 0.0], [-5.5, 9.526, 0.0], [0.0, 0.0, 25.301]], "sites_fractional": [["Mo", 0.0914, 0.6108, 0.0675], ["S", 0.7586, 0.2773, 0.0046], ["S", 0.7547, 0.2749, 0.1276], ["Mo", 0.2575, 0.9442, 0.0668], ["S", 0.9255, 0.611, 0.0055], ["S", 0.9237, 0.6098, 0.1289], ["Mo", 0.0909, 0.1106, 0.0672], ["S", 0.7585, 0.7772, 0.0053], ["S", 0.7574, 0.7772, 0.1286], ["Mo", 0.2585, 0.4441, 0.0675], ["S", 0.9248, 0.1109, 0.0053], ["S", 0.9236, 0.1099, 0.1291], ["Mo", 0.4239, 0.7772, 0.0663], ["S", 0.0913, 0.4439, 0.006], ["S", 0.0911, 0.4432, 0.1295], ["Mo", 0.4249, 0.2775, 0.0666], ["S", 0.0911, 0.9448, 0.0056], ["S", 0.0915, 0.9442, 0.1291], ["Mo", 0.591, 0.6104, 0.0667], ["S", 0.2573, 0.2774, 0.0053], ["S", 0.2585, 0.2766, 0.1284], ["Mo", 0.7579, 0.944, 0.0668], ["S", 0.4238, 0.6097, 0.005], ["S", 0.4255, 0.6128, 0.1281], ["Mo", 0.5903, 0.1101, 0.0659], ["S", 0.2563, 0.7768, 0.0051], ["S", 0.2587, 0.7787, 0.1285], ["Mo", 0.7576, 0.4435, 0.0664], ["S", 0.4234, 0.1104, 0.0046], ["S", 0.4249, 0.1108, 0.1283], ["Mo", 0.925, 0.7775, 0.0672], ["S", 0.5913, 0.4441, 0.0047], ["S", 0.5918, 0.4438, 0.1282], ["Mo", 0.9239, 0.2766, 0.0672], ["S", 0.5911, 0.9431, 0.0047], ["S", 0.5905, 0.9439, 0.1281], ["O", 0.1934, 0.4916, 0.3352], ["O", 0.9457, 0.2912, 0.5202], ["O", 0.2155, 0.271, 0.3465], ["O", 0.0568, 0.4299, 0.6672], ["O", 0.3032, 0.0237, 0.3609], ["O", 0.11, 0.702, 0.711], ["O", 0.299, 0.8951, 0.2694], ["O", 0.3107, 0.0998, 0.6331], ["O", 0.3279, 0.7281, 0.7521], ["O", 0.4655, 0.5451, 0.328], ["O", 0.7532, 0.6632, 0.6944], ["O", 0.1785, 0.9909, 0.4696], ["Si", 0.5332, 0.072, 0.7465], ["Si", 0.4618, 0.9389, 0.5019], ["O", 0.7996, 0.9827, 0.3723], ["O", 0.146, 0.2252, 0.5981], ["O", 0.0638, 0.6212, 0.3002], ["O", 0.3482, 0.3512, 0.6649], ["O", 0.4181, 0.8443, 0.642], ["O", 0.7536, 0.764, 0.3153], ["Si", 0.2281, 0.7273, 0.2828], ["Sc", 0.4599, 0.0488, 0.6329], ["Si", 0.9501, 0.8107, 0.5675], ["Si", 0.3908, 0.6936, 0.6198], ["O", 0.3732, 0.973, 0.7212], ["Si", 0.6742, 0.3943, 0.6436], ["Si", 0.0071, 0.082, 0.7417], ["Sc", 0.0756, 0.3724, 0.5932], ["Sc", 0.1513, 0.5284, 0.7366], ["O", 0.5403, 0.0228, 0.331], ["Sc", 0.0474, 0.6125, 0.6306], ["O", 0.0208, 0.9801, 0.5622], ["O", 0.945, 0.4327, 0.759], ["Sc", 0.0432, 0.8871, 0.8283], ["O", 0.427, 0.4539, 0.2209], ["Si", 0.0765, 0.2021, 0.3019], ["O", 0.0104, 0.0313, 0.3078], ["Sc", 0.1864, 0.0786, 0.3958], ["O", 0.9106, 0.1538, 0.7363], ["O", 0.9756, 0.8062, 0.8948], ["Sc", 0.5911, 0.3987, 0.5329], ["Sc", 0.7457, 0.1792, 0.5597], ["O", 0.4993, 0.6943, 0.5756], ["Si", 0.5635, 0.3445, 0.759], ["O", 0.6377, 0.4913, 0.6058], ["O", 0.0227, 0.16, 0.4541], ["O", 0.5403, 0.1955, 0.7822], ["O", 0.4949, 0.5066, 0.4977], ["Si", 0.2979, 0.3278, 0.7273], ["O", 0.1454, 0.2919, 0.2492], ["O", 0.7839, 0.7687, 0.5741], ["Sc", 0.1741, 0.1453, 0.5186], ["O", 0.8289, 0.2276, 0.8291], ["O", 0.2067, 0.3782, 0.5034], ["O", 0.963, 0.4895, 0.5684], ["O", 0.7241, 0.9444, 0.8795], ["O", 0.6118, 0.3038, 0.4033], ["O", 0.3343, 0.4874, 0.416], ["Sc", 0.609, 0.729, 0.5087], ["O", 0.5827, 0.9757, 0.7762], ["Sc", 0.9066, 0.4775, 0.4944], ["O", 0.447, 0.6398, 0.6711], ["Sc", 0.8016, 0.0083, 0.4564], ["Sc", 0.7707, 0.0108, 0.8112], ["Si", 0.8783, 0.9076, 0.3443], ["Si", 0.2483, 0.8193, 0.7468], ["O", 0.9051, 0.7567, 0.7747], ["O", 0.7418, 0.1548, 0.4234], ["O", 0.6942, 0.8743, 0.6543], ["Si", 0.0517, 0.3158, 0.4718], ["O", 0.7739, 0.0187, 0.5388], ["Si", 0.3494, 0.4099, 0.4671], ["O", 0.1932, 0.858, 0.7988], ["O", 0.8672, 0.5271, 0.3958], ["Sc", 0.0926, 0.4441, 0.26], ["O", 0.7717, 0.3204, 0.3241], ["O", 0.6621, 0.6288, 0.4041], ["O", 0.0409, 0.4332, 0.4375], ["Si", 0.8191, 0.7989, 0.7324], ["Sc", 0.6341, 0.6706, 0.6337], ["O", 0.7925, 0.8317, 0.4719], ["Sc", 0.0891, 0.5889, 0.3776], ["O", 0.0058, 0.7601, 0.5153], ["O", 0.2293, 0.5969, 0.6017], ["Sc", 0.8552, 0.996, 0.6066], ["O", 0.2907, 0.8428, 0.5097], ["Si", 0.6288, 0.1989, 0.4433], ["O", 0.8878, 0.3925, 0.2347], ["O", 0.5268, 0.0226, 0.5572], ["O", 0.9398, 0.944, 0.7022], ["Sc", 0.7473, 0.1299, 0.3421], ["O", 0.6351, 0.2631, 0.6037], ["O", 0.2374, 0.4203, 0.7501], ["Si", 0.3087, 0.4515, 0.3534], ["Sc", 0.8484, 0.6983, 0.4373], ["O", 0.7036, 0.4673, 0.7831], ["O", 0.766, 0.5444, 0.4973], ["O", 0.4828, 0.06, 0.4585], ["Sc", 0.5418, 0.824, 0.7142], ["O", 0.4213, 0.3488, 0.7675], ["O", 0.574, 0.3376, 0.6945], ["O", 0.2973, 0.7718, 0.346], ["O", 0.1711, 0.1645, 0.7283], ["O", 0.3119, 0.2519, 0.4522], ["O", 0.8337, 0.4642, 0.6673], ["O", 0.2551, 0.6327, 0.2415], ["O", 0.3712, 0.2713, 0.558], ["O", 0.978, 0.0249, 0.8026], ["O", 0.6711, 0.4905, 0.323], ["O", 0.0033, 0.7594, 0.6164], ["O", 0.9532, 0.2364, 0.3145], ["Sc", 0.8641, 0.2801, 0.6948], ["O", 0.8736, 0.1961, 0.6212], ["Si", 0.1545, 0.8353, 0.4811], ["O", 0.7037, 0.829, 0.7603], ["Si", 0.6343, 0.6103, 0.3418], ["O", 0.5413, 0.8582, 0.4795], ["Si", 0.3732, 0.9459, 0.3295], ["Sc", 0.8749, 0.5713, 0.7425], ["O", 0.9725, 0.8803, 0.3873], ["O", 0.0986, 0.7226, 0.4342], ["O", 0.6963, 0.2865, 0.499], ["O", 0.6277, 0.1248, 0.6924], ["Si", 0.7317, 0.4137, 0.3605], ["Si", 0.2956, 0.2343, 0.6176], ["H", 0.8748, 0.4637, 0.2174], ["H", 0.8297, 0.3659, 0.2688], ["H", 0.4252, 0.5382, 0.23], ["H", 0.3317, 0.3798, 0.2288], ["H", 0.8772, 0.3119, 0.8052], ["H", 0.8917, 0.7818, 0.9144], ["H", 0.7783, 0.2485, 0.8553], ["H", 0.6737, 0.9103, 0.9121]]}, "definitions": "The barrier for holes is the channel's valence edge less the insulator's, and that for electrons is the insulator's conduction edge less the channel's. By our own rule, the glass's valence edge passes over one filled level for every 20 anions, which in oxides usually puts it 0.2 to 0.7 eV under the highest, and with nitrogen can put it further. Its conduction edge passes over up to as many empty levels that are spread over fewer than ten atoms.", "run_times": ["r²SCAN and HSE06 on the channel in our DFT code, 2 runs (3 to 12 atoms): 8 to 30 s each on 16 vCPUs (AMD EPYC, Intel Xeon).", "melt, quench and vibrations of the glass with PET-MAD, 6 runs (110 atoms): 1,724 to 2,504 s each on 4 vCPUs (AMD EPYC).", "r²SCAN relaxation of the glass in our DFT code, 6 runs (110 atoms): 144 to 370 s each on 16 vCPUs (AMD EPYC, Intel Xeon).", "levels of the glass in our DFT code, once with HSE06 and twice with dielectric-dependent PBE0, 6 runs (110 atoms): 204 to 1,012 s each on 16 vCPUs (AMD EPYC).", "melt and quench of the film with PET-MAD, 16 runs (133 atoms): 1,835 to 2,863 s each on 4 vCPUs (AMD EPYC).", "relaxation of the sheet on the film with PET-MAD and D3, 16 runs (169 atoms): 465 to 629 s each on 4 vCPUs (AMD EPYC).", "r²SCAN+rVV10 relaxation of the stack in our DFT code, 16 runs (169 atoms): 57 to 307 s each on 16 vCPUs (AMD EPYC, Intel Xeon)."]}